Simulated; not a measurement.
{"formula": "Cu2HgSnTe2Se2", "space_group": "Fmm2", "property": "electric field gradients and quadrupole couplings", "method": {"name": "r²SCAN+rVV10", "program": "dft", "known_error": "These runs use's own PAW data, which differ from the ground state's."}, "notes": ["The gradients are for atoms at rest. Vzz is the tensor's principal value of largest size. A coupling is the size of eQVzz/h, for the isotope's tabulated quadrupole moment Q (Stone, IAEA, INDC(NDS)-0833, 2021).", "Spin–orbit coupling is left out, which can move the gradients at and beside Hg, Sn and Te. In our tests it moved some heavy elements' by next to nothing, and Bi's in Bi₂Se₃ by over half.", "We haven't compared a gradient at Hg with measurement, so the known error doesn't cover it.", "The remaining notes are on the crystal's structure and ground state.", "r²SCAN+rVV10 puts Cu's and Ag's filled d levels too high, so such a compound's gap is typically 0.6 to 1.1 eV too narrow, and can close."], "caution": "Some of these results are doubtful; see the notes after them.", "values": {"sites": {"Cu": {"Vzz_1e21_V_per_m2": 0.83, "asymmetry": 0.3, "isotope": "63Cu", "quadrupole_coupling_size_MHz": 4.4, "highest_NQR_line_MHz": 2.24}, "Hg": {"Vzz_1e21_V_per_m2": -3.54, "asymmetry": 0.63, "Vzz_axis": "along a", "isotope": "201Hg", "quadrupole_coupling_size_MHz": 33.2, "highest_NQR_line_MHz": 17.6}, "Sn": {"Vzz_1e21_V_per_m2": 2.68, "asymmetry": 0.11}, "Te": {"Vzz_1e21_V_per_m2": 35.4, "asymmetry": 0.9}, "Se": {"Vzz_1e21_V_per_m2": 21.8, "asymmetry": 0.36}}}, "structure": {"cell": {"a": 8.555, "b": 8.524, "c": 11.837}, "sites": [["Cu", "8b", 0.25, 0.25, 0], ["Hg", "4a", 0, 0, 0.232], ["Sn", "4a", 0, 0, 0.7312], ["Te", "8d", 0.2472, 0, 0.8822], ["Se", "8c", 0, 0.2428, 0.5974]], "relaxed_in": "r²SCAN+rVV10", "starting_structure": "a calculated one from the Open Quantum Materials Database"}, "ground_state": {"method": "r²SCAN+rVV10", "program": "dft", "energy_above_hull_meV_per_atom": 32, "magnetic_order": "none"}, "notes_on_the_results": {"notes": ["At Cu, Sn, Te and Se, a coarser mesh of k-points may change the gradient by up to a quarter, or by 0.04 × 10²¹ V/m² where it is small.", "Where the asymmetry is near 1, Vzz's sign and axis say little."]}, "run_times": {"this_property": ["r²SCAN+rVV10 single point with electric field gradients (8 atoms, 2,025 k-points): 7.5 min on 4 vCPUs (Intel Xeon).", "r²SCAN+rVV10 single point with electric field gradients on a coarser k-mesh as a check (8 atoms, 864 k-points): 2.0 min on 4 vCPUs (Intel Xeon).", "Together these used 38 vCPU-minutes."]}}